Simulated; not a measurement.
{"formula": "Rb2HgNp2Se6", "space_group": "C2/m", "property": "magnetic ordering temperature, exchange couplings and magnons", "method": {"name": "r²SCAN+rVV10 fit to collinear orders' energies, with a classical Monte Carlo", "program": "The DFT code and UppASD 6.0.2", "known_error": "Our tests had too few crystals with such spins to give its error."}, "notes": ["These values belong to the calculated collinear order, which may well not be the real one, and another order would have others.", "The couplings are from the energies of collinear orders, with the relaxed crystal held. 15 runs were made, in cells of up to 22 atoms. The k-meshes have 24 to 60 points.", "The Curie–Weiss temperature is much rougher than an ordering temperature, and can have the wrong sign where couplings compete.", "With the same couplings, quantum spins S would have mean-field and Curie–Weiss temperatures (S + 1)/S times as large as these classical ones.", "The remaining notes are on the crystal's structure and ground state.", "A partly filled 5f shell has several states in r²SCAN, and a calculation can end in one that is up to 0.1 eV per atom above the lowest, with another gap and another ranking of the magnetic orders.", "The ground state's moments on neptunium are the spins alone, without the orbital moments that spin–orbit coupling brings. The real moments on neptunium, and their order, may be quite different, or they may vanish.", "r²SCAN puts the filled 5f levels of neptunium too high and the empty ones too low, so the real gap may be much wider than r²SCAN's.", "The ground state leaves out spin–orbit coupling, which may narrow its gap.", "r²SCAN+rVV10 can choose the wrong magnetic order, or give one to a crystal that really has none."], "caution": "Some of these results are doubtful; see the notes after them.", "values": {"neel_temperature_K": null}, "structure": {"cell": {"a": 7.048, "b": 13.136, "c": 8.291, "beta": 104.6}, "sites": [["Rb", "4g", 0, 0.1513, 0], ["Hg", "2c", 0, 0, 0.5], ["Np", "4h", 0, 0.3323, 0.5], ["Se", "4i", 0.2567, 0, 0.3268], ["Se", "8j", 0.2445, 0.1873, 0.7024]], "relaxed_in": "r²SCAN+rVV10", "starting_structure": "a calculated one from the Alexandria database"}, "ground_state": {"method": "r²SCAN+rVV10", "program": "dft", "energy_above_hull_meV_per_atom": 74, "magnetic_order": "antiferromagnetic"}, "notes_on_the_results": {"notes": ["Because of the f moments of Np, none of the figures below is given as a value.", "They are fitted to E = −Σ J e·e over pairs of unit vectors, so a positive J favours parallel spins. There are 6 couplings, out to 8.3 Å, which take in those of longer bonds. Of the couplings, 1 is too small to tell from none, and taken as none. The fit misses the energies by 0.07 meV per spin, where those energies span 180 meV per spin. The spins are Np 3.0 μB, by the orders' net moments. Spin–orbit coupling is left out, and the functional describes the f moments of Np badly, so what follows may be far from the truth. One of the orders lies 54 meV per spin below the calculated order.", "The chief couplings in meV, each with the first atom's number of such neighbours and how their spins lie: Np–Np −27.9 (2 at 4.13 Å, opposed), +25.5 (1 at 4.41 Å, parallel), +46.8 (2 at 7.05 Å, parallel), +9.8 (4 at 7.45 Å, opposed), −20.0 (2 at 8.31 Å, parallel).", "All of one atom's couplings add up to: Np +95.8 meV. In such a sum each counts as positive where it favours this order. In the model, parallel spins lie 17 meV per spin above this order, with the structure held.", "Cooled in UppASD, the model ends in a spiral or canted state, 54 meV per spin below this order. That gain is 52.8% of the cooled state's energy. In that state the Np–Np pairs at 7.45 Å that are opposed in this order have a mean cosine of +1.00, and the Np–Np pairs at 8.31 Å that are parallel in this order have a mean cosine of −1.00.", "In a classical Monte Carlo (UppASD) the cooled state orders at 430 K, against 785 K in mean field. That state isn't the collinear order that was calculated. In one direction its order has next to no stiffness, since its layers or chains are hardly coupled or since couplings cancel, and a lone layer or chain of such spins never quite orders. So the Monte Carlo's figure is only an estimate: the temperature at which the order spreads across the finite sample that was simulated, or across one of its layers. Whether and where the real crystal orders would depend on its anisotropy and on quantum fluctuations, which are left out. The Curie–Weiss temperature is +241 K for these classical spins.", "The remaining notes are on the crystal's structure and ground state.", "Against the structure on which the magnetic orders were first compared, the lowest one's relaxation strains the crystal by up to 2.2%."]}, "run_times": {"this_property": ["r²SCAN+rVV10 single point, 15 runs (spin-polarised): from 82 s (22 atoms, 36 k-points) to 13 min (22 atoms, 30 k-points) on 16 vCPUs (Intel Xeon), summing to 59 min.", "UppASD, classical Heisenberg Monte Carlo temperature scan with the model's ground state (4 spins and 22 couplings per cell, supercells of some thousands of spins): 1.8 min on 16 vCPUs (AMD EPYC).", "Together these used 16 vCPU-hours."]}}